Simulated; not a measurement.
{"material": "amorphous Sm₀.₆Ti₀.₄O₁.₇ on GaN", "family": "amorphous insulators on GaN and silicon carbide", "design": {"channel": "GaN", "host": "Sm", "guest": "Ti", "share": 0.4, "nitrogen": 0}, "what": "one cell of amorphous Sm₀.₆Ti₀.₄O₁.₇", "formula": "Sm22Ti15O63", "method": "Quenched from the melt with the learned potential PET-MAD, which also gave the vibrations, and relaxed with its cell in r²SCAN (our DFT code). The gap with vibrations is from one snapshot, so its difference from the gap at rest is noisy. A gap is at Γ. It passes over one filled level for every 20 anions, and up to as many empty ones that are spread over fewer than ten atoms. The optical permittivity is from r²SCAN in VASP.", "check_against_measurements": {"summary": "Barriers for holes were compared with 18 photoemission values from three groups, mostly of simple oxides on GaN. A change of insulator within one group's values was 0.63 eV off, against 1.03 eV for predicting no change, but among the metal oxides alone it was hardly better than predicting no change. Barriers for electrons failed the same check (1.6 eV off, no better than no change), and oxynitrides, the interface's own dipole and the other properties are unchecked.", "properties": {"barrier for holes": {"bar": "missed, with an error in a change of 0.63 eV, where 0.5 was allowed and predicting no change gives 1.03", "least_change_taken_as_resolved": "0.65 eV"}}, "failed": {"barrier for electrons": "an error in a change of 1.63 eV, against a bar of 0.50 and 1.60 for predicting no change"}}, "known_limit": "Against 12 measured cases on GaN and SiC, ten of this method's conduction edges were within about 0.8 eV, as often high as low. MgO's was about 3 eV too low, and that of an oxide of Al and Ti 1.5 eV too high. So a change in the barrier for electrons between insulators was no better than predicting none. Where our DFT code holds a lanthanide's 4f shell in the core, it uses pslibrary's PAW files with an added f projector. That projector was set by agreement with VASP, so a repeat in VASP isn't wholly independent.", "caveats": ["The learned potential treated Sm as Y. DFT has Sm with its 4f shell in the core, so the edges leave out any 4f levels.", "By our own rule, a cell is partly crystallised if its cations' strongest Bragg peak is over half a perfect crystal's. Glassy ones have 0.15 to 0.4 of it, and some lie between.", "The hybrid's gaps of these glasses can miss those of real films by about 2 eV either way. Silica's is 9.9 eV against a measured 8.9 (Afanas'ev and Stesmans, 2000), and MgO's barriers on GaN are 2.3 eV for holes and 0.1 for electrons, against a measured 1.2 and 2.8 (Supardan and colleagues, 2019)."], "quench_ps": 13.8, "partly_crystallised": false, "density_g_cm3": 5.737, "optical_permittivity_zz": 4.105, "gap_ev": {"r2scan": 3.594, "hse06": 4.783, "dielectric_dependent_pbe0": 5.49, "dielectric_dependent_pbe0_with_vibrations": 5.458}, "cations": {"Sm": {"anions_around": 6.864, "median_bond_angstrom": 2.377}, "Ti": {"anions_around": 5.2, "median_bond_angstrom": 1.924}}, "largest_force_left_ev_angstrom": 0.03, "structure_from_learned_potential": {"lattice_angstrom": [[11.187, 0.0, 0.0], [0.0, 11.187, 0.0], [0.0, 0.0, 11.187]], "sites_fractional": [["Ti", 0.7506, 0.027, 0.012], ["Ti", 0.2397, 0.131, 0.7432], ["O", 0.746, 0.148, 0.5499], ["Sm", 0.3085, 0.818, 0.2345], ["Sm", 0.4758, 0.3695, 0.404], ["O", 0.9233, 0.9605, 0.3878], ["Ti", 0.5563, 0.869, 0.3754], ["Sm", 0.0322, 0.0229, 0.1944], ["O", 0.6479, 0.4951, 0.976], ["O", 0.0368, 0.4388, 0.9525], ["Ti", 0.4823, 0.5116, 0.0024], ["O", 0.8805, 0.6403, 0.3902], ["O", 0.8191, 0.5519, 0.6203], ["Sm", 0.9409, 0.3536, 0.1337], ["O", 0.3287, 0.0692, 0.9124], ["O", 0.0934, 0.9745, 0.0148], ["O", 0.1503, 0.2563, 0.0565], ["Ti", 0.2384, 0.5175, 0.4732], ["O", 0.4118, 0.1299, 0.7072], ["O", 0.9232, 0.6737, 0.1129], ["Sm", 0.6784, 0.6086, 0.318], ["Sm", 0.0625, 0.3026, 0.4074], ["O", 0.5424, 0.6949, 0.7293], ["O", 0.3017, 0.6998, 0.6427], ["O", 0.0539, 0.4525, 0.2546], ["O", 0.3749, 0.4809, 0.5565], ["O", 0.683, 0.2972, 0.3413], ["O", 0.4135, 0.5128, 0.8541], ["Sm", 0.7938, 0.1228, 0.354], ["O", 0.6701, 0.6999, 0.1346], ["Ti", 0.4944, 0.0657, 0.8503], ["O", 0.1832, 0.9383, 0.5121], ["Sm", 0.4708, 0.6601, 0.5479], ["O", 0.6196, 0.0275, 0.739], ["Sm", 0.3664, 0.7037, 0.8354], ["Sm", 0.5519, 0.8401, 0.0374], ["Ti", 0.1227, 0.304, 0.9045], ["Ti", 0.2732, 0.0672, 0.4468], ["O", 0.9784, 0.1668, 0.5262], ["Sm", 0.1429, 0.812, 0.6579], ["O", 0.5374, 0.8763, 0.5593], ["O", 0.0122, 0.6972, 0.5708], ["Ti", 0.7771, 0.6069, 0.0633], ["Sm", 0.7077, 0.3049, 0.8852], ["Sm", 0.5576, 0.1006, 0.5569], ["Sm", 0.4432, 0.3546, 0.7288], ["O", 0.1206, 0.856, 0.2535], ["O", 0.6009, 0.5219, 0.4734], ["O", 0.8935, 0.3972, 0.4582], ["O", 0.576, 0.0457, 0.0021], ["O", 0.3776, 0.9504, 0.3823], ["O", 0.7469, 0.7984, 0.6902], ["O", 0.223, 0.1605, 0.5826], ["O", 0.5102, 0.9118, 0.2129], ["O", 0.8464, 0.6137, 0.9089], ["O", 0.1677, 0.6398, 0.1111], ["O", 0.8284, 0.3055, 0.7345], ["Ti", 0.6505, 0.3431, 0.1919], ["Sm", 0.041, 0.6407, 0.961], ["O", 0.8082, 0.12, 0.8924], ["O", 0.4508, 0.6644, 0.024], ["Ti", 0.5996, 0.8602, 0.7119], ["O", 0.198, 0.9753, 0.7625], ["O", 0.626, 0.4275, 0.7417], ["O", 0.0996, 0.4682, 0.5344], ["O", 0.0728, 0.1858, 0.8021], ["Ti", 0.9391, 0.5442, 0.5161], ["O", 0.9687, 0.9446, 0.6244], ["O", 0.4097, 0.1693, 0.4059], ["O", 0.7853, 0.4842, 0.181], ["O", 0.8327, 0.0294, 0.1554], ["O", 0.1434, 0.1063, 0.3595], ["O", 0.5167, 0.2389, 0.8867], ["O", 0.4798, 0.8819, 0.8433], ["O", 0.5472, 0.4677, 0.2263], ["O", 0.3242, 0.8563, 0.037], ["O", 0.3292, 0.0779, 0.1801], ["O", 0.5403, 0.2919, 0.567], ["Sm", 0.729, 0.3632, 0.5734], ["Sm", 0.3631, 0.216, 0.0417], ["O", 0.1689, 0.7639, 0.8599], ["O", 0.5194, 0.2227, 0.1844], ["O", 0.7557, 0.279, 0.0791], ["O", 0.475, 0.7242, 0.357], ["Sm", 0.2337, 0.4812, 0.1894], ["O", 0.2327, 0.6288, 0.3512], ["Sm", 0.8875, 0.129, 0.7103], ["Sm", 0.8533, 0.807, 0.5232], ["Ti", 0.2179, 0.9277, 0.9364], ["Sm", 0.0388, 0.6797, 0.2649], ["O", 0.699, 0.798, 0.3937], ["O", 0.2675, 0.391, 0.3692], ["O", 0.9544, 0.2128, 0.2636], ["O", 0.7331, 0.8774, 0.9657], ["Sm", 0.7124, 0.5997, 0.7721], ["O", 0.2707, 0.2945, 0.8334], ["O", 0.6106, 0.0374, 0.371], ["Ti", 0.4632, 0.0817, 0.2633], ["Ti", 0.0337, 0.0202, 0.4924], ["O", 0.37, 0.4098, 0.0712]]}, "structure_after_r2scan": {"lattice_angstrom": [[11.385, -0.182, 0.038], [-0.182, 11.29, -0.001], [0.038, -0.001, 11.337]], "sites_fractional": [["Ti", 0.7575, 0.0352, 0.0125], ["Ti", 0.2435, 0.1265, 0.743], ["O", 0.7444, 0.1468, 0.5444], ["Sm", 0.3003, 0.83, 0.2165], ["Sm", 0.4632, 0.3727, 0.4093], ["O", 0.9197, 0.9643, 0.3862], ["Ti", 0.5483, 0.8712, 0.3704], ["Sm", 0.0466, 0.0435, 0.1797], ["O", 0.6461, 0.4929, 0.9808], ["O", 0.0469, 0.4233, 0.9593], ["Ti", 0.4828, 0.5059, 0.0156], ["O", 0.8585, 0.6349, 0.3868], ["O", 0.8305, 0.5649, 0.6232], ["Sm", 0.9386, 0.366, 0.1405], ["O", 0.3325, 0.0591, 0.9094], ["O", 0.1012, 0.9558, 0.0058], ["O", 0.1357, 0.2159, 0.0512], ["Ti", 0.236, 0.5444, 0.4998], ["O", 0.4143, 0.1286, 0.7137], ["O", 0.929, 0.6432, 0.1227], ["Sm", 0.6685, 0.6142, 0.3123], ["Sm", 0.0734, 0.3114, 0.4139], ["O", 0.5376, 0.6994, 0.7343], ["O", 0.28, 0.6748, 0.6117], ["O", 0.0643, 0.4603, 0.2579], ["O", 0.3741, 0.4772, 0.5681], ["O", 0.6777, 0.3012, 0.3431], ["O", 0.4208, 0.511, 0.8667], ["Sm", 0.7947, 0.1244, 0.3451], ["O", 0.6826, 0.7016, 0.1219], ["Ti", 0.4968, 0.0656, 0.8516], ["O", 0.1799, 0.9417, 0.5084], ["Sm", 0.4738, 0.66, 0.5492], ["O", 0.6218, 0.0318, 0.7385], ["Sm", 0.3685, 0.7014, 0.8556], ["Sm", 0.5626, 0.8417, 0.0373], ["Ti", 0.1178, 0.2827, 0.908], ["Ti", 0.272, 0.0674, 0.4463], ["O", 0.9839, 0.1635, 0.5284], ["Sm", 0.1359, 0.8064, 0.6466], ["O", 0.5401, 0.8743, 0.5603], ["O", 0.0204, 0.7084, 0.513], ["Ti", 0.7805, 0.5984, 0.0639], ["Sm", 0.7071, 0.3053, 0.8901], ["Sm", 0.552, 0.0986, 0.5535], ["Sm", 0.4402, 0.3551, 0.7311], ["O", 0.1163, 0.8721, 0.2524], ["O", 0.5994, 0.5259, 0.4775], ["O", 0.8963, 0.4012, 0.4554], ["O", 0.5858, 0.0478, 0.9976], ["O", 0.3812, 0.9531, 0.3898], ["O", 0.7425, 0.8037, 0.6895], ["O", 0.2357, 0.1594, 0.5851], ["O", 0.5058, 0.9135, 0.2107], ["O", 0.8517, 0.6053, 0.9135], ["O", 0.1758, 0.6604, 0.1237], ["O", 0.825, 0.3022, 0.7317], ["Ti", 0.645, 0.3419, 0.1964], ["Sm", 0.0496, 0.6302, 0.9688], ["O", 0.8202, 0.1299, 0.9], ["O", 0.4511, 0.6572, 0.0413], ["Ti", 0.5997, 0.8645, 0.7118], ["O", 0.2036, 0.9693, 0.7549], ["O", 0.6279, 0.4294, 0.7427], ["O", 0.0938, 0.4844, 0.5428], ["O", 0.0753, 0.1742, 0.795], ["Ti", 0.9354, 0.5488, 0.5079], ["O", 0.9692, 0.9378, 0.6171], ["O", 0.4057, 0.1713, 0.4007], ["O", 0.7717, 0.4792, 0.1832], ["O", 0.8418, 0.0346, 0.151], ["O", 0.1462, 0.1126, 0.3624], ["O", 0.5146, 0.2363, 0.8916], ["O", 0.4873, 0.884, 0.8432], ["O", 0.5368, 0.4646, 0.2211], ["O", 0.3292, 0.8444, 0.0137], ["O", 0.3256, 0.0583, 0.182], ["O", 0.5375, 0.2913, 0.5687], ["Sm", 0.728, 0.3634, 0.5708], ["Sm", 0.3556, 0.2095, 0.0434], ["O", 0.1721, 0.7552, 0.8497], ["O", 0.5116, 0.2187, 0.1848], ["O", 0.7476, 0.2719, 0.0912], ["O", 0.4788, 0.7227, 0.3528], ["Sm", 0.2506, 0.5029, 0.2097], ["O", 0.233, 0.6409, 0.3657], ["Sm", 0.8788, 0.1207, 0.7057], ["Sm", 0.8433, 0.807, 0.5123], ["Ti", 0.2204, 0.9192, 0.9223], ["Sm", 0.0399, 0.6905, 0.2848], ["O", 0.6929, 0.8117, 0.3809], ["O", 0.2637, 0.4074, 0.3864], ["O", 0.9604, 0.2214, 0.2659], ["O", 0.7434, 0.8874, 0.9614], ["Sm", 0.7126, 0.6051, 0.7758], ["O", 0.2677, 0.2815, 0.8455], ["O", 0.6031, 0.0423, 0.3621], ["Ti", 0.4609, 0.0814, 0.2657], ["Ti", 0.0317, 0.0201, 0.4868], ["O", 0.3601, 0.4076, 0.0736]]}, "run_times": ["r²SCAN and HSE06 on the channel's crystal in our DFT code (4 atoms): 11 s on 16 vCPUs (Intel Xeon).", "melt, quench and vibrations of the glass with PET-MAD, 6 runs (100 atoms): 1,470 to 1,981 s each on 4 vCPUs (AMD EPYC).", "r²SCAN relaxation of the glass in our DFT code, 6 runs (100 atoms): 334 to 703 s each on 16 vCPUs (Intel Xeon).", "levels of the glass in our DFT code, once with HSE06 and twice with dielectric-dependent PBE0, 6 runs (100 atoms): 313 to 449 s each on 16 vCPUs (AMD EPYC, Intel Xeon).", "melt and quench of the insulator on the channel with PET-MAD, 10 runs (285 atoms): 716 to 1,649 s each on 16 vCPUs (AMD EPYC, Intel Xeon).", "r²SCAN relaxation of the stack in our DFT code, 10 runs (375 atoms): 560 to 1,437 s each on 16 vCPUs (AMD EPYC, Intel Xeon)."]}